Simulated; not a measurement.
{"formula": "YCoZn", "space_group": "Pnma", "property": "relaxed structure and formation energy", "method": {"name": "r²SCAN", "program": "dft", "known_error": "On magnetic metals in our tests, it missed measured formation enthalpies by 0.08 eV per atom and volumes by 2% on average. Its competing phases and elements may have used any of our builds. Put on one zero, their energies agreed within 0.13 meV per atom in nine of ten, but about one magnetic run in fifty ended in another state."}, "notes": ["A learned potential took the relaxation's first steps, and DFT finished it. No distortion of lower symmetry was looked for, except any that an order of spins or orbitals brings, so the crystal may be unstable against one.", "The hull is built from a list of measured and predicted phases of these elements, in the same method. Most of those were relaxed by a learned potential and then loosely by DFT, which in a few left the potential's cell as it was.", "In our tests the cohesive energies of 22 transition metals missed by 0.4 eV per atom on average, and a compound carries its elements' errors in proportion.", "The states at the Fermi level are averaged over about 0.1 eV.", "The formation energy is relative to hcp Y (ferromagnetic in r²SCAN, unlike the real metal; the moments lower that metal by about 40 meV per Y atom), ferromagnetic fcc Co (lower in r²SCAN than its usual form) and hcp Zn.", "Our list of phases has no other structure of this formula, so none was compared.", "r²SCAN puts the magnetic metals Cr, Fe and Co too low in energy beside many of their compounds, so one that has been made can seem unstable, most of all where that element is among its competing phases. In our tests, the formation energies of CoSb, Co₂P, Zr₂Co, HfCo₂, FeGe, FeSi and Cr₃Si lay about 0.1 to 0.2 eV per atom above measured ones, but those of Pt's alloys with Cr or Fe (CrPt₃, FePt, FePt₃ and Fe₃Pt) lay about as far below.", "r²SCAN can give a metal moments that are too large, or that the real one lacks, and can choose the wrong order."], "values": {"formation_energy_eV_per_atom": -0.17, "energy_above_hull_meV_per_atom": 128, "cohesive_energy_eV_per_atom": 3.61, "band_gap_eV": 0.0, "states_at_fermi_level_per_eV_per_atom": 0.67, "unenhanced_sommerfeld_coefficient_mJ_per_K2_per_mol_of_atoms": 1.58, "density_g_per_cm3": 6.56, "volume_Å3_per_atom": 18.0, "magnetic_order": "antiferromagnetic", "kind_of_order_is_decided_in_this_method": true, "net_moment_μB_per_formula_unit": 0.0, "dimensions_of_bonding": 3, "is_polar": false, "nearest_neighbours_Å": {"Co–Zn": 2.51, "Y–Co": 2.86}, "neighbours": {"Y": "5 Co (2 at 2.86, 2 at 2.88 and 1 at 2.91 Å), 6 Zn at 3.09 to 3.41 Å and 4 Y (2 at 3.57 and 2 at 3.62 Å)", "Co": "4 Zn (2 at 2.51, 1 at 2.61 and 1 at 2.76 Å) and 5 Y (2 at 2.86, 2 at 2.88 and 1 at 2.91 Å)", "Zn": "4 Co (2 at 2.51, 1 at 2.61 and 1 at 2.76 Å), 2 Zn at 2.85 Å and 6 Y at 3.09 to 3.41 Å"}, "shortest_distances_of_other_pairs_Å": {"Co–Co": 3.84}, "lowest_mixture_of_other_formulas": [{"formula": "Y3Co8", "space_group": "Im-3m", "share_of_atoms": 0.458, "formation_energy_eV_per_atom": -0.14, "structure_is_by_analogy": true}, {"formula": "YZn2", "space_group": "Imma", "share_of_atoms": 0.375, "formation_energy_eV_per_atom": -0.453, "structure_is_by_analogy": true}, {"formula": "YZn", "space_group": "Pm-3m", "share_of_atoms": 0.167, "formation_energy_eV_per_atom": -0.385, "structure_is_from": "the Materials Project"}], "energy_above_that_mixture_meV_per_atom": 128}, "structure": {"cell": {"a": 6.895, "b": 3.838, "c": 8.162}, "sites": [["Y", "4c", 0.0386, 0.25, 0.1819], ["Co", "4c", 0.2633, 0.25, 0.8801], ["Zn", "4c", 0.1354, 0.25, 0.5596]], "relaxed_in": "r²SCAN", "before_relaxation": {"source": "a guess, made by putting other elements into another crystal's structure, and relaxing or resizing it with learned potentials", "space_group": "Pnma", "cell": {"a": 6.716, "b": 3.952, "c": 7.78}, "sites": [["Y", "4c", 0.0276, 0.25, 0.1848], ["Co", "4c", 0.2698, 0.25, 0.8767], ["Zn", "4c", 0.1467, 0.25, 0.5621]]}}, "run_times": {"relaxation_and_ground_state": ["The learned potential PET-OMat, first guess at the structure, which DFT may not use (12 atoms): 7 s on 4 vCPUs (Intel Xeon).", "r²SCAN single point, 6 runs (12 atoms): from 12 s (168 k-points, light settings) to 72 s (168 k-points, spin-polarised, light settings) on 4 vCPUs, summing to 3.9 min.", "r²SCAN single point, 14 runs (spin-polarised): from 6 s (12 atoms, 192 k-points, light settings) to 45 s (24 atoms, 96 k-points, light settings) on 16 vCPUs, summing to 4.8 min.", "r²SCAN relaxation, 3 runs (12 atoms, spin-polarised): from 24 s (168 k-points, 5 steps) to 66 s (420 k-points, 4 steps) on 16 vCPUs, summing to 2.4 min.", "r²SCAN single point with band energies (12 atoms, 396 k-points, bands at 198 k-points, spin-polarised): 79 s on 16 vCPUs (Intel Xeon).", "Together these used 2.5 vCPU-hours."]}}